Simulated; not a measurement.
{"formula": "LuTe3", "space_group": "Cmcm", "property": "relaxed structure and formation energy", "method": {"name": "r²SCAN+rVV10", "program": "our DFT code", "known_error": "On layered crystals in our tests, it missed measured formation enthalpies by 0.08 eV per atom and volumes by 1.9% on average. Its competing phases and elements may have used any of our builds. Put on one zero, their energies agreed within 0.13 meV per atom in nine of ten, but about one magnetic run in fifty ended in another state."}, "notes": ["A learned potential took the relaxation's first steps, and DFT finished it. No distortion of lower symmetry was looked for, except any that an order of spins or orbitals brings, so the crystal may be unstable against one.", "The values with spin–orbit coupling rest on a further run, with no atom moved. All the others leave it out. In our tests on six compounds, our DFT code and VASP differed by 0.01 eV per atom on average in the coupling's effect on the formation energy.", "The hull is built from a list of measured and predicted phases of these elements, in the same method. Most of those were relaxed by a learned potential and then loosely by DFT, which in a few left the potential's cell as it was.", "The states at the Fermi level are averaged over about 0.1 eV.", "A label such as Te1 counts that element's sites, in the structure's order.", "The formation energy is relative to hcp Lu (ferromagnetic in r²SCAN+rVV10, unlike the real metal; the moments lower that metal by about 25 meV per Lu atom) and trigonal Te.", "Our list of phases has no other structure of this formula, so none was compared."], "structure": {"cell": {"a": 4.223, "b": 25.357, "c": 4.346}, "sites": [["Lu", "4c", 0, 0.1709, 0.25], ["Te", "4c", 0, 0.2937, 0.25], ["Te", "4c", 0, 0.5737, 0.25], ["Te", "4c", 0, 0.9262, 0.25]], "relaxed_in": "r²SCAN+rVV10", "before_relaxation": {"source": "a calculated one from the Materials Project", "space_group": "Cmcm", "cell": {"a": 4.302, "b": 25.862, "c": 4.307}, "sites": [["Lu", "4c", 0, 0.1724, 0.25], ["Te", "4c", 0, 0.293, 0.25], ["Te", "4c", 0, 0.5762, 0.25], ["Te", "4c", 0, 0.9236, 0.25]]}}, "values": {"formation_energy_eV_per_atom": -0.939, "energy_above_hull_meV_per_atom": 30, "cohesive_energy_eV_per_atom": 3.96, "band_gap_eV": 0.0, "states_at_fermi_level_per_eV_per_atom": 0.2, "unenhanced_sommerfeld_coefficient_mJ_per_K2_per_mol_of_atoms": 0.47, "density_g_per_cm3": 7.96, "volume_Å3_per_atom": 29.09, "magnetic_order": "none", "formation_energy_with_spin_orbit_eV_per_atom": -0.928, "band_gap_with_spin_orbit_eV": 0.0, "states_at_fermi_level_with_spin_orbit_per_eV_per_atom": 0.23, "dimensions_of_bonding": 2, "is_polar": false, "nearest_neighbours_Å": {"Te–Te": 3.03, "Lu–Te": 3.11}, "neighbours": {"Lu": "9 Te at 3.11 to 3.29 Å", "Te1": "5 Lu (1 at 3.11 and 4 at 3.16 Å)", "Te2": "4 Te at 3.03 Å and 2 Lu at 3.25 Å", "Te3": "4 Te at 3.03 Å and 2 Lu at 3.29 Å"}, "lowest_mixture_of_other_formulas": [{"formula": "Lu2Te3", "space_group": "Fddd", "share_of_atoms": 0.625, "formation_energy_eV_per_atom": -1.55, "structure_is_from": "the Materials Project"}, {"formula": "Te", "share_of_atoms": 0.375}], "energy_above_that_mixture_meV_per_atom": 30}, "notes_on_the_results": {"notes": ["Through its 9 Te, Lu shares faces with 4 Lu, edges with 4 Lu, and corners with 4 Lu.", "The strongest bonds, judged by their lengths, form layers, and the shortest contact between those is Te–Te at 4.29 Å.", "The relaxed crystal is itself among the listed phases, one from the Materials Project, and the Materials Project or the COD lists a sample in its space group.", "No lower state came from starting with parallel spins."]}, "run_times": {"relaxation_and_ground_state": ["Our DFT code, r²SCAN+rVV10 single point, 4 runs (8 atoms): from 13 s (160 k-points, light settings) to 26 s (42 k-points, spin-polarised) on 4 vCPUs (AMD EPYC), summing to 81 s.", "Our DFT code, r²SCAN+rVV10 relaxation, 2 runs (8 atoms): 12 s (144 k-points, 6 steps) and 29 s (480 k-points, 8 steps) on 16 vCPUs (AMD EPYC).", "Our DFT code, r²SCAN+rVV10 single point with band energies (8 atoms, 243 k-points, bands at 179 k-points): 14 s on 16 vCPUs (AMD EPYC).", "Our DFT code, r²SCAN+rVV10 single point with density of states (8 atoms, 100 k-points, 800-point k-mesh for the density of states): 10 s on 16 vCPUs (AMD EPYC).", "Our DFT code, r²SCAN+rVV10+SOC single point with density of states (8 atoms, 100 k-points, 800-point k-mesh for the density of states): 32 s on 16 vCPUs (AMD EPYC).", "Together these used 31 vCPU-minutes."]}}